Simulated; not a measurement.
{"formula": "Sc2Ti2BiSb", "space_group": "I4mm", "property": "orbital make-up of the electronic states", "method": {"name": "r²SCAN, with Löwdin's projections of the states", "program": "our DFT code", "known_error": "In our tests on 61 crystals, our DFT code and VASP agreed within 0.05 eV on a centre and 1 point on a share nine times in ten, but another choice of orbitals often changes a share by 10 to 60% of itself, and typically moves a centre by 0.1 eV, or by 0.3 for an early metal's d and 0.7 for a metal's p."}, "notes": ["Our DFT code projects the states on free atoms' orbitals, made orthogonal by Löwdin's method, and our own script averages over energy, so counts and shares are approximate.", "A shell's centre is the mean energy of the middle 80% of its filled states, over all its element's atoms, and its marks are the means around their 10% and 90% points. Its count includes its share of the bonds, so a formally empty shell has one too.", "Energies are from the Fermi level, and states are counted down to −17 eV. A shell may have gaps between its marks, so its centre is a mean and needn't be a level. Weight in a distant band can pull a mark far out, and the centre too.", "Densities of states are of both spins, and are converged to about 5%, except beside narrow peaks and in dips. Those at the Fermi level are averaged over about 0.1 eV, so beside a steep edge they take in its tail.", "The rest of the states lies in shells that aren't named, such as most elements' outer s, or in no orbital, as between the atoms. Most metals' empty p shells aren't projected on, so their neighbours' counts and shares take in part of that weight.", "The d shell of Sc is wide enough to take in part of the neighbours' states, so its weight in the filled states and at the Fermi level can be too high.", "These states are calculated without spin–orbit coupling, which would split Bi 6p and Sb 5p.", "The remaining notes are on the crystal's structure and ground state.", "r²SCAN can give a metal moments that are too large, or that the real one lacks, and can choose the wrong order."], "caution": "The crystal's structure or ground state is in some doubt; see the notes after the results.", "values": {"filled_shells": {"Sc 3d": {"electrons_per_atom": 2.0, "centre_eV": -1.72, "lower_mark_eV": -5.5, "upper_mark_eV": -0.2}, "Ti 3d": {"electrons_per_atom": 3.0, "centre_eV": -1.26, "lower_mark_eV": -3.6, "upper_mark_eV": -0.3}, "Bi 6s": {"electrons_per_atom": 1.6, "centre_eV": -11.79, "lower_mark_eV": -12.2, "upper_mark_eV": -10.3}, "Bi 6p": {"electrons_per_atom": 4.0, "centre_eV": -3.39, "lower_mark_eV": -5.0, "upper_mark_eV": -2.0}, "Sb 5s": {"electrons_per_atom": 1.5, "centre_eV": -10.22, "lower_mark_eV": -10.7, "upper_mark_eV": -8.5}, "Sb 5p": {"electrons_per_atom": 4.0, "centre_eV": -3.48, "lower_mark_eV": -5.0, "upper_mark_eV": -2.1}}, "states_at_the_fermi_level_per_eV_per_atom": 0.64, "mean_states_per_eV_per_atom_in_ranges_from_the_fermi_level": {"−1.5 to 0 eV": 0.79, "−0.3 to 0 eV": 0.83, "0 to 0.3 eV": 0.57, "0 to 1.5 eV": 0.78}, "shares_at_the_fermi_level_percent": {"Sc 3d": 47, "Ti 3d": 43, "Bi 6p": 1, "Sb 5p": 1, "the rest": 7}, "states_at_the_fermi_level_per_eV_per_atom_of_its_element": {"Sc 3d": 0.9, "Ti 3d": 0.83, "Bi 6s": 0.002, "Bi 6p": 0.055, "Sb 5s": 0.002, "Sb 5p": 0.054}}, "structure": {"cell": {"a": 4.141, "c": 15.357}, "sites": [["Sc", "2a", 0, 0, 0], ["Sc", "2a", 0, 0, 0.3383], ["Ti", "4b", 0, 0.5, 0.1645], ["Bi", "2a", 0, 0, 0.8041], ["Sb", "2a", 0, 0, 0.5312]], "relaxed_in": "r²SCAN", "starting_structure": "a calculated one from the Open Quantum Materials Database"}, "ground_state": {"method": "r²SCAN", "program": "our DFT code", "energy_above_hull_meV_per_atom": 47, "magnetic_order": "antiferromagnetic"}, "notes_on_the_results": {"notes": ["Within 1.5 eV of the Fermi level the density of states, per eV and atom and averaged over about 0.1 eV, is highest (1.35) at the upper end of that range. Within 1.5 eV of the Fermi level it is lowest (0.44) at −1.15 eV.", "The remaining notes are on the crystal's structure and ground state.", "In its magnetic order, a distortion strains the crystal by up to 0.3%, which is averaged out in the structure that is given."]}, "run_times": {"this_property": ["Our DFT code, r²SCAN single point with density of states (12 atoms, 294 k-points, 1,584-point k-mesh for the density of states, spin-polarised): 2.9 min on 16 vCPUs (AMD EPYC)."]}}